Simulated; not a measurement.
{"material": "amorphous Zr₀.₆Ti₀.₄O₂ on 4H-SiC", "family": "amorphous insulators on GaN and silicon carbide", "design": {"channel": "4H-SiC", "host": "Zr", "guest": "Ti", "share": 0.4, "nitrogen": 0}, "what": "band alignment of amorphous Zr₀.₆Ti₀.₄O₂ on 4H-SiC(0001)", "method": "The line-up is the mean of 10 stacks in r²SCAN, and the insulator's edges are the median of 6 vibrating cells in dielectric-dependent PBE0. All were quenched with the learned potential PET-MAD. The channel's edges are HSE06's, with spin–orbit coupling. The code is our DFT code, but for the channel's lattice and spin–orbit shift and the permittivity, which are VASP's. The interfaces are abrupt, with no interlayer. A stack has a gap if r²SCAN gives it over 0.3 eV at its one k-point. The others are averaged in, and the barriers are unsound if they are the majority. The optical permittivity is from r²SCAN in VASP.", "check_against_measurements": {"summary": "Barriers for holes were compared with 18 photoemission values from three groups, mostly of simple oxides on GaN. A change of insulator within one group's values was 0.63 eV off, against 1.03 eV for predicting no change, but among the metal oxides alone it was hardly better than predicting no change. Barriers for electrons failed the same check (1.6 eV off, no better than no change), and oxynitrides, the interface's own dipole and the other properties are unchecked.", "properties": {"barrier for holes": {"bar": "missed, with an error in a change of 0.63 eV, where 0.5 was allowed and predicting no change gives 1.03", "least_change_taken_as_resolved": "0.65 eV"}}, "failed": {"barrier for electrons": "an error in a change of 1.63 eV, against a bar of 0.50 and 1.60 for predicting no change"}}, "known_limit": "Against 12 measured cases on GaN and SiC, ten of this method's conduction edges were within about 0.8 eV, as often high as low. MgO's was about 3 eV too low, and that of an oxide of Al and Ti 1.5 eV too high. So a change in the barrier for electrons between insulators was no better than predicting none.", "caveats": ["By our own rule, a cell is partly crystallised if its cations' strongest Bragg peak is over half a perfect crystal's. Glassy ones have 0.15 to 0.4 of it, and some lie between.", "The hybrid's gaps of these glasses can miss those of real films by about 2 eV either way. Silica's is 9.9 eV against a measured 8.9 (Afanas'ev and Stesmans, 2000), and MgO's barriers on GaN are 2.3 eV for holes and 0.1 for electrons, against a measured 1.2 and 2.8 (Supardan and colleagues, 2019)."], "percent_of_stacks_with_a_gap": 100.0, "channel_gap_ev": 3.137, "values": {"electron_barrier_ev": -0.163, "hole_barrier_ev": 2.018, "insulator_gap_ev": 4.992, "density_g_cm3": 4.575, "optical_permittivity": 4.676}, "standard_errors_of_sampling": {"electron_barrier_ev": 0.109, "hole_barrier_ev": 0.087, "insulator_gap_ev": 0.116, "density_g_cm3": 0.095, "optical_permittivity": 0.107}, "partly_crystallised_but_counted_with_the_rest": {"stacks": "0 of 10", "cells_of_the_glass": "0 of 6"}, "definitions": "The barrier for holes is the channel's valence edge less the insulator's, and that for electrons is the insulator's conduction edge less the channel's. By our own rule, the glass's valence edge passes over one filled level for every 20 anions, which in oxides usually puts it 0.2 to 0.7 eV under the highest, and with nitrogen can put it further. Its conduction edge passes over up to as many empty levels that are spread over fewer than ten atoms.", "run_times": ["r²SCAN and HSE06 on the channel's crystal in our DFT code (8 atoms): 8 s on 16 vCPUs (Intel Xeon).", "melt, quench and vibrations of the glass with PET-MAD, 6 runs (105 atoms): 2,204 to 2,506 s each on 4 vCPUs (AMD EPYC).", "r²SCAN relaxation of the glass in our DFT code, 6 runs (105 atoms): 229 to 558 s each on 16 vCPUs (AMD EPYC).", "levels of the glass in our DFT code, once with HSE06 and twice with dielectric-dependent PBE0, 6 runs (105 atoms): 241 to 384 s each on 16 vCPUs (AMD EPYC).", "melt and quench of the insulator on the channel with PET-MAD, 10 runs (270 atoms): 1,006 to 1,803 s each on 16 vCPUs (AMD EPYC, Intel Xeon).", "r²SCAN relaxation of the stack in our DFT code, 10 runs (366 atoms): 230 to 460 s each on 16 vCPUs (AMD EPYC, Intel Xeon)."]}